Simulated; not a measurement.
{"formula": "Na3Cd2IrO6", "space_group": "C2/m", "property": "orbital make-up of the electronic states", "method": {"name": "r²SCAN, with Löwdin's projections of the states", "program": "our DFT code", "known_error": "In our tests on 61 crystals, our DFT code and VASP agreed within 0.05 eV on a centre and 1 point on a share nine times in ten, but another choice of orbitals often changes a share by 10 to 60% of itself, and typically moves a centre by 0.1 eV, or by 0.3 for an early metal's d and 0.7 for a metal's p."}, "notes": ["Our DFT code projects the states on free atoms' orbitals, made orthogonal by Löwdin's method, and our own script averages over energy, so counts and shares are approximate.", "A shell's centre is the mean energy of the middle 80% of its filled states, over all its element's atoms, and its marks are the means around their 10% and 90% points. Its count includes its share of the bonds, so a formally empty shell has one too.", "What a shell has below the lowest energy that is counted, as in the 2s bands of N, O and F, is left out, so its count can be short.", "In our tests against measurement (in arXiv:1505.05245 and arXiv:2007.11150), r²SCAN put the d states of Zn and Cd 1.6 to 3.2 eV too high.", "Energies are from the Fermi level, and states are counted down to −12 eV, or −17 for Cd 4d. A shell may have gaps between its marks, so its centre is a mean and needn't be a level. Weight in a distant band can pull a mark far out, and the centre too.", "Densities of states are of both spins, and are converged to about 5%, except beside narrow peaks and in dips. Those at the Fermi level are averaged over about 0.1 eV, so beside a steep edge they take in its tail.", "The rest of the states lies in shells that aren't named, such as most elements' outer s, or in no orbital, as between the atoms. Most metals' empty p shells aren't projected on, so their neighbours' counts and shares take in part of that weight.", "These states are calculated without spin–orbit coupling, which would split Ir 5d.", "The remaining notes are on the crystal's structure and ground state.", "Without a U, r²SCAN can turn an insulating oxide or halide with moments into a metal.", "The magnetic orders were compared without spin–orbit coupling, which is strong on Ir, and can change which is lowest.", "r²SCAN can give a metal moments that are too large, or that the real one lacks, and can choose the wrong order."], "caution": "The crystal's structure or ground state is in some doubt; see the notes after the results.", "structure": {"cell": {"a": 5.685, "b": 9.835, "c": 5.648, "beta": 110.46}, "sites": [["Na", "2a", 0, 0, 0], ["Na", "4g", 0, 0.3322, 0], ["Cd", "4h", 0, 0.1685, 0.5], ["Ir", "2d", 0, 0.5, 0.5], ["O", "4i", 0.2833, 0, 0.7046], ["O", "8j", 0.2168, 0.3535, 0.7172]], "relaxed_in": "r²SCAN", "starting_structure": "a measured one from the Crystallography Open Database"}, "values": {"filled_shells": {"Cd 4d": {"electrons_per_atom": 9.9, "centre_eV": -7.65, "lower_mark_eV": -8.0, "upper_mark_eV": -5.8}, "Ir 5d": {"electrons_per_atom": 6.4, "centre_eV": -4.24, "lower_mark_eV": -6.8, "upper_mark_eV": -0.5}, "O 2p": {"electrons_per_atom": 5.1, "centre_eV": -3.36, "lower_mark_eV": -6.4, "upper_mark_eV": -1.4}}, "states_at_the_fermi_level_per_eV_per_atom": 0.078, "mean_states_per_eV_per_atom_in_ranges_from_the_fermi_level": {"−1.5 to 0 eV": 0.32, "−0.3 to 0 eV": 0.2, "0 to 0.3 eV": 0.19, "0 to 1.5 eV": 0.11}, "shares_at_the_fermi_level_percent": {"Ir 5d": 54, "O 2p": 37, "Cd 4d": 1, "the rest": 8}, "states_at_the_fermi_level_per_eV_per_atom_of_its_element": {"Cd 4d": 0.004, "Ir 5d": 0.5, "O 2p": 0.057}}, "ground_state": {"method": "r²SCAN", "program": "our DFT code", "energy_above_hull_meV_per_atom": 17, "magnetic_order": "antiferromagnetic"}, "notes_on_the_results": {"notes": ["Within 1.5 eV of the Fermi level the density of states, per eV and atom and averaged over about 0.1 eV, is highest (0.64) at −1.40 eV. Within 1.5 eV of the Fermi level it is lowest (0.000) at +1.30 eV.", "The remaining notes are on the crystal's structure and ground state.", "Spin–orbit coupling takes the ground state's density of states at the Fermi level from 0.08 to 0.14 per eV per atom.", "By the formula's charges, its Ir has four 5d electrons, and in an octahedron spin–orbit coupling usually leaves such an ion with no moment (J = 0). So the real crystal may well have no moments on Ir, and no order of them. In our tests K₂OsBr₆ and Ba₂YIrO₆ kept their moments even with the coupling, though both are really non-magnetic (Warzanowski et al., doi:10.1103/PhysRevB.108.125120, 2023; and Hammerath et al., arXiv:1707.06027, 2017)."]}, "run_times": {"this_property": ["Our DFT code, r²SCAN single point with density of states (24 atoms, 196 k-points, 1,372-point k-mesh for the density of states, spin-polarised): 3.2 min on 16 vCPUs (AMD EPYC)."]}}